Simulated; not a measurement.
{"formula": "LiCd2(SeO3)2(OH)", "space_group": "P2_1/c", "property": "effective masses", "method": {"name": "r²SCAN without spin–orbit coupling or phonons, as the bare bands' conductivity masses, averaged over each edge's carriers at 300 K", "program": "The DFT code and BoltzTraP2 26.3.1", "known_error": "We have no test on bands as narrow as its holes', whose masses depend strongly on the functional, and whose real carriers often hop as small polarons, while in our tests the electrons' masses of 12 semiconductors were 8% off HSE06's."}, "notes": ["A carrier's mass is the harmonic mean over directions.", "The distance to the next band is the least at one k-point, among the states within 0.1 eV of the edge.", "Coordinates of k are in the reciprocal axes of the conventional cell.", "The remaining notes are on the crystal's structure and ground state.", "The gap in r²SCAN is typically 20 to 30% too narrow, by our tests."], "structure": {"cell": {"a": 5.81, "b": 10.278, "c": 11.509, "beta": 90.32}, "sites": [["Li", "4e", 0.127, 0.1895, 0.1393], ["Cd", "4e", 0.1214, 0.6018, 0.1039], ["Cd", "4e", 0.3519, 0.6187, 0.7936], ["H", "4e", 0.3282, 0.0867, 0.4508], ["Se", "4e", 0.12, 0.0893, 0.8452], ["Se", "4e", 0.3984, 0.6661, 0.4972], ["O", "4e", 0.0182, 0.2243, 0.7762], ["O", "4e", 0.1211, 0.0034, 0.168], ["O", "4e", 0.1374, 0.7311, 0.4612], ["O", "4e", 0.2252, 0.0137, 0.4386], ["O", "4e", 0.2941, 0.0176, 0.7435], ["O", "4e", 0.4275, 0.2509, 0.0937], ["O", "4e", 0.4425, 0.747, 0.6252]], "relaxed_in": "r²SCAN", "starting_structure": "a measured one from the Crystallography Open Database"}, "values": {"electron_mass_mₑ": 1.4, "electron_masses_by_direction_mₑ": {"at 7° from a": 0.91, "along b": 1.4, "at 7° from the normal to the ab plane": 2.6}, "electron_density_of_states_mass_mₑ": 2.1, "effective_density_of_conduction_states_at_300_K_per_cm3": 7.8e+19, "conduction_bottom_at": "near k = (0, 0, 0.33)", "distance_to_the_next_conduction_band_eV": 0.0, "hole_mass_mₑ": 6.0, "hole_masses_by_direction_mₑ": {"along b": 4.6, "at 3° from [10−1]": 5.7, "at 30° from the normal to the bc plane": 9.8}, "hole_density_of_states_mass_mₑ": 7.3, "effective_density_of_valence_states_at_300_K_per_cm3": 5e+20, "valence_top_at": "near k = (0, 0.33, 0)", "distance_to_the_next_valence_band_eV": 0.0}, "ground_state": {"method": "r²SCAN", "program": "dft", "energy_above_hull_meV_per_atom": 0, "magnetic_order": "none"}, "run_times": {"this_property": ["r²SCAN single point with band energies, 7 runs (52 atoms, 16 k-points): from 12 s (bands at 2 k-points) to 3.4 min (bands at 320 k-points) on 16 vCPUs (AMD EPYC), summing to 11 min.", "BoltzTraP2, band interpolation and Boltzmann transport (52 atoms, 12 bands, 482 irreducible k-points): 13 s on 4 vCPUs (AMD EPYC).", "Together these used 3.0 vCPU-hours."]}}